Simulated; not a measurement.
{"formula": "PdSiSe3", "space_group": "C2/m", "property": "band gap", "method": {"name": "HSE06, without phonons or spin–orbit coupling, but for the values that name the coupling", "program": "dft", "known_error": "In our tests on nine compounds of Pd, Pt or Ir without moments, none an oxide, fluoride or chloride, HSE06 missed the measured gap by 0.3 eV on average, either way."}, "notes": ["HSE06's band edges were sought on its k-mesh, at points where the ground state's bands lie at or near their edges, and where its own levels pointed to a narrower gap. So a place that symmetry doesn't fix is usually taken from those bands, and is only rough.", "Coordinates of k are in the reciprocal axes of the conventional cell."], "values": {"band_gap_eV": 1.83, "gap_type": "indirect", "valence_top_at": "zone-boundary point k = (0, 0, 0.5)", "conduction_bottom_at": "near k = (0.04, 0.23, 0.48)", "least_direct_gap_eV": 2.09, "least_direct_gap_at": "near k = (0.01, 0.2, 0.5)", "band_gap_with_spin_orbit_eV": 1.82}, "structure": {"cell": {"a": 14.609, "b": 3.579, "c": 9.484, "beta": 105.62}, "sites": [["Pd", "4i", 0.1099, 0, 0.4716], ["Si", "4i", 0.4145, 0, 0.1965], ["Se", "4i", 0.1286, 0, 0.9604], ["Se", "4i", 0.3211, 0, 0.3549], ["Se", "4i", 0.4241, 0, 0.7116]], "relaxed_in": "r²SCAN+rVV10", "starting_structure": "a calculated one, made by putting other elements into a structure from the Materials Project or the Crystallography Open Database and relaxing it with the learned potential PET-OMat"}, "ground_state": {"method": "r²SCAN+rVV10", "program": "dft", "energy_above_hull_meV_per_atom": 0, "band_gap_eV": 1.13, "magnetic_order": "none"}, "notes_on_the_results": {"notes": ["The gap with spin–orbit coupling is HSE06's, less the 0.01 eV that the coupling takes from the gap in r²SCAN on this structure."]}, "run_times": {"this_property": ["HSE06 single point with band energies (10 atoms, 60 k-points, bands at 7 k-points): 29 s on 16 vCPUs (AMD EPYC).", "r²SCAN single point, 2 runs (10 atoms): 8 s (60 k-points) and 17 s (180 k-points) on 4 vCPUs.", "r²SCAN single point with band energies, 4 runs (10 atoms, 60 k-points): from 9 s (bands at 41 k-points) to 39 s (bands at 89 k-points) on 4 vCPUs, summing to 75 s.", "r²SCAN+SOC single point with band energies (10 atoms, 60 k-points, with a search for the band edges over many further k-points): 15 s on 16 vCPUs (AMD EPYC).", "Together these used 18 vCPU-minutes.", "Of these, the runs added for a study of the band edges with spin–orbit coupling (methods run: r²SCAN, r²SCAN+SOC) used 11 vCPU-minutes.", "A calculation may also rest on runs that weren't added for it."]}}